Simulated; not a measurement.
{"formula": "RbLiGaF6", "space_group": "Imma", "property": "magnetic ground state among collinear orders", "method": {"name": "r²SCAN", "program": "dft", "known_error": "On oxides and halides that come out as metals without a U in our tests, it told rightly whether a magnet has a net moment or is an antiferromagnet in 25 of 44, and gave moments to 32 of 38 that have no magnetic order. Its competing phases and elements may have used any of our builds. Put on one zero, their energies agreed within 0.13 meV per atom in nine of ten, but about one magnetic run in fifty ended in another state."}, "notes": ["The moments are spins alone, and a site's is that within a sphere whose radius is about 0.4 of its atom's shortest bond.", "A label such as F1 counts that element's sites, in the structure's order.", "r²SCAN can give a metal moments that are too large, or that the real one lacks, and can choose the wrong order."], "caution": "Some of these results are doubtful; see the notes after them.", "values": {"magnetic_order": "ferromagnetic", "kind_of_order_is_decided_in_this_method": false, "net_moment_μB_per_formula_unit": 1.0, "magnetisation_T": 0.093, "site_moments_μB": {"F1": 0.58, "F3": 0.09}, "spin_polarisation_at_fermi_level_percent": -100, "whole_band_gap_of_the_insulating_spin_eV": 7.34, "list_of_orders": [{"order": "parallel spins", "energy_meV_per_magnetic_atom": 0}, {"order": "spins opposed in all of the F1–F1 pairs at 3.93 Å and none at 4.77 Å", "energy_meV_per_magnetic_atom": 3.5}, {"order": "spins opposed in none of the F1–F1 pairs at 3.93 Å and half at 4.77 Å", "energy_meV_per_magnetic_atom": 4.1}, {"order": "spins opposed in half of the F1–F1 pairs at 3.93 Å and all at 4.77 Å", "energy_meV_per_magnetic_atom": 4.6}]}, "structure": {"cell": {"a": 6.735, "b": 7.268, "c": 10.203}, "sites": [["Rb", "4e", 0, 0.25, 0.6348], ["Li", "4c", 0.25, 0.25, 0.25], ["Ga", "4a", 0, 0, 0], ["F", "4e", 0, 0.25, 0.3488], ["F", "4e", 0, 0.25, 0.9355], ["F", "16j", 0.1953, 0.0487, 0.1248]], "relaxed_in": "r²SCAN", "starting_structure": "a calculated one from the Alexandria database"}, "ground_state": {"method": "r²SCAN", "program": "dft", "energy_above_hull_meV_per_atom": 97}, "notes_on_the_results": {"notes": ["By their coarse meshes of k-points, the list's energies can be several meV off.", "The polarisation is averaged over about 0.1 eV, and is negative since it favours the minority spin.", "The magnetic order is undecided, since the lowest states are too close to rank with confidence. One of them has opposed spins and no net moment, and the values are for another.", "This is the lowest state found from ten collinear starts. The list's distances and energies, per magnetic atom, are from rougher runs with fewer k-points, on the structure relaxed from parallel spins. With the full k-points, and relaxed only where that promised a gain, the best other state lies 3.6 meV per magnetic atom higher. The list leaves out further states, from +4.9 up. The atoms that count as magnetic here are 1/6 of the F.", "It is a half-metal, with its gap in the majority spin. The crystal's carriers and moments are those of holes in its anions' p bands. A functional without exact exchange spreads such holes too far, and so can a hybrid on the same symmetric structure. A real crystal would probably trap them, on single anions or in bonds between two, and not be a magnetic metal."]}}